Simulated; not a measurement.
{"property": "XPS core-level shifts at a defect", "host": "α-quartz SiO₂", "formula": "SiO2", "space_group": "P3_221", "defect": "an interstitial O", "symbol": "O_i(-2)", "charge": -2, "series": ["Core-level shifts of the host's atoms around native defects in α-quartz SiO₂"], "method": "Every value is calculated by DFT, and not measured, in the plane-wave PAW program VASP 6.6.1. The cell has 144 sites, on a lattice from r²SCAN in our DFT code, with one mean-value k-point, a cutoff of 410 eV and the PAW files O and Si_GW. The start is the lowest state of this charge in an earlier search of many sites, shapes and spins, in r²SCAN and HSE06. Its relaxation is in the meta-GGA r²SCAN, as a closed shell. That state's bonds, charges and core levels are used to choose at most three atoms, within 5.5 Å of the defect. On that structure, r²SCAN, the screened hybrid HSE06 and the GGA PBEsol give each one's binding energy as the difference of two total energies (ΔSCF), without and with a whole core hole. Its electron leaves the cell, the valence electrons relax, and the atoms and the other core electrons are held. The hole has no spin, and there is no spin–orbit coupling. Such an energy holds a constant of the PAW file, so only its shift is given, from a reference in the same supercell. Our own code aligns each cell with the perfect one by its far atoms' core levels, and takes out the potential of a charged defect's images, as Kumagai and Oba's point charges (Phys. Rev. B 89, 195205) in the crystal's calculated static permittivity. Bader charges are from critic2, with the smooth valence density summed in the whole density's basins, so they can differ from all-electron ones. The warm-ups start from neutral atoms' density, which in a charged cell draws a harmless warning from VASP's mixer (BRMIX).", "definitions": "A positive shift is to a higher binding energy. It's that between two peaks of one sample, with one Fermi level, in the limit of few defects. A defect that moves the Fermi level also moves all the peaks together, which isn't counted. A charged defect's own potential is counted, with no screening by free carriers or by a nearby defect of the other sign. The initial-state part is from the Kohn–Sham core level in the ground state, and the screening part is the rest, which is negative where the electrons screen the hole better than at the reference. The final state is the one that an SCF with a closed shell reached, and there are no satellites, widths or intensities. Few atoms lie beside a dilute defect, so a shift doesn't show that its peak could be seen. A small v is a vacancy.", "lab_check": "This method missed its lab check, whose mark was a mean miss of 25%. On 36 shifts of a host's atom with one or two known bonds changed, r²SCAN's mean miss was 0.63 eV, or 56% of the measured shifts' mean size (59% in HSE06 and 52% in PBEsol). Of the 34 that were measured at 0.3 eV or more, it gave 33 the right sign and 1 almost no shift, but it gave the smaller shift of Si–H in silicon the wrong sign. All are lines of O, C, Si, Ge or As, so no metal's line was checked, and none was measured at a lone defect in a bulk crystal. They are of the same bond at a surface, at an interface or in a film, where its strain, screening and charge differ. Our shift was too large in 13 of the 14 where our defect was charged (mostly O–H), and too small in 15 of the 22 where it was neutral. On 6 shifts between two forms of a guest, mostly in heavily doped or implanted samples, r²SCAN's mean miss was 2.55 eV (89%), with every sign right. Most of that miss is from two shifts in SiO₂ between forms of opposite charge, which it made about 2.5 times too large.", "known_error": "In our tests in r²SCAN, a cell about twice as large moved 35 shifts at 16 charged defects by a mean 0.02 eV (1.5% of their mean size) and at most 0.08, and 12 shifts at 6 neutral ones by a mean 0.04 eV (6%) and at most 0.15, at a deep defect in silicon. A cutoff of 600 eV with harder PAW files for the light elements moved 20 shifts by a mean 0.01 eV (0.7%). Like atoms' core levels in the perfect cells differ by up to 0.04 eV, and mostly by under 0.01, so a shift of under 0.1 eV means little. Searching 61 defects again, with three times the random moves, found a lower state at 7 of their 183 stable charges (4%).", "notes": ["In our tests on a few gas molecules, the frozen core of this PAW file for Si made Si 2p shifts about 10% larger than all-electron ΔSCF's in PySCF with bonds to F or Cl, and about 20% with bonds to O."], "lines": [{"line": "O 1s", "atom": "O1", "which": "part of the defect itself, on no site of O's own or sharing one", "neighbours_in_r²SCAN": "2 Si at 1.67 to 1.75 Å", "Bader_charge_in_r²SCAN_e": -1.6, "against": "the line of O in the perfect crystal", "shift_eV": {"r²SCAN": -4.54, "HSE06": -4.56, "PBEsol": -4.4}, "agreement_between_methods": "The three methods agree on the sign. They span 0.16 eV, or 4% of their mean size.", "parts_in_r²SCAN_eV": {"initial_state": -4.08, "screening": -0.46}, "alignment_and_images_included_in_r²SCAN_eV": -1.39, "reference_sites_in_r²SCAN": [{"neighbours": "2 Si at 1.61 to 1.62 Å", "Bader_charge_e": -1.62}]}, {"line": "Si 2p", "atom": "Si2", "which": "the Si whose bonds the defect changes most, or one of several such, which is on or near a site of its own, 1.7 Å from the nearest part of the defect", "neighbours_in_r²SCAN": "5 O at 1.67 to 1.76 Å and 1 Si at 2.58 Å", "Bader_charge_in_r²SCAN_e": 3.22, "against": "the line of Si in the perfect crystal", "shift_eV": {"r²SCAN": -3.06, "HSE06": -3.08, "PBEsol": -3.01}, "agreement_between_methods": "The three methods agree on the sign. They span 0.07 eV, or 2% of their mean size.", "parts_in_r²SCAN_eV": {"initial_state": -2.76, "screening": -0.3}, "alignment_and_images_included_in_r²SCAN_eV": -1.37, "reference_sites_in_r²SCAN": [{"neighbours": "4 O at 1.61 to 1.62 Å", "Bader_charge_e": 3.23}]}], "structure_in_r²SCAN": {"shape": "One O lies between the sites, with 2 Si at 1.67 to 1.75 Å.", "largest_force_eV_per_Å": 0.02, "triplet_above_the_closed_shell_at_this_structure_and_k_point_eV": 5.66, "nearest_and_most_shifted_atoms": {"columns": "atom, x, y and z (Å from the defect's middle), Bader charge (e), and initial-state shift (eV; O 1s and Si 2p) from its own site in the perfect crystal, or for one of the defect's own atoms from its reference", "rows": ["O1 0.000 0.000 0.000 -1.60 -4.08", "Si2 0.009 0.364 1.631 +3.22 -2.76", "Si3 -0.858 -1.521 0.091 +3.22 -2.70", "O4 -0.973 -1.097 1.714 -1.60 -3.86", "O5 1.153 1.635 1.309 -1.60 -3.27", "O6 0.387 -2.291 -0.785 -1.60 -2.65", "O7 -2.009 -1.079 -1.065 -1.61 -2.49", "O8 0.989 -0.266 -2.579 -1.61 -1.77", "Si9 1.411 -1.630 -1.818 +3.22 -1.83", "O10 -1.109 1.426 2.336 -1.61 -2.45", "Si11 1.517 2.578 0.111 +3.22 -2.15", "O12 0.503 2.785 -1.141 -1.62 -1.67", "O13 -2.025 2.201 -0.657 -1.61 -1.47", "O14 0.992 -0.104 2.939 -1.61 -2.63", "Si15 -0.949 2.615 -1.779 +3.23 -1.43", "O16 2.877 -1.353 -1.162 -1.62 -1.47", "O17 -1.607 -3.085 0.419 -1.60 -2.91"]}, "primitive_cell_Å": ["4.9192 0.0000 0.0000", "-2.4596 4.2602 0.0000", "0.0000 0.0000 5.4160"], "supercell_matrix": [[-2, 1, 0], [-2, -3, 0], [2, 1, 2]], "nearest_image_Å": 13}, "run_times": ["r²SCAN relaxation in VASP, with core levels and a triplet's single point (145 atoms): 2,676 s on 16 vCPUs (Intel Xeon).", "r²SCAN relaxation of the perfect cell in VASP, with core levels and Bader charges (144 atoms): 271 s on 16 vCPUs (Intel Xeon).", "r²SCAN single point in VASP, and its Bader charges in critic2, 2 runs (144 to 145 atoms): 191 to 268 s each on 16 vCPUs (AMD EPYC).", "r²SCAN single points without a core hole and with each, in VASP, from a semilocal warm-up, 3 runs (144 to 145 atoms): 248 to 300 s each on 16 vCPUs (AMD EPYC, Intel Xeon).", "HSE06 single point without a core hole, in VASP, from a semilocal warm-up, 2 runs (144 to 145 atoms): 608 to 928 s each on 16 vCPUs (AMD EPYC).", "HSE06 single point with a core hole, in VASP, from a semilocal warm-up, 4 runs (144 to 145 atoms): 603 to 1,044 s each on 16 vCPUs (AMD EPYC).", "PBEsol single points without a core hole and with each, in VASP, from a semilocal warm-up, 3 runs (144 to 145 atoms): 152 to 178 s each on 16 vCPUs (AMD EPYC).", "PBEsol single point without a core hole, in VASP, from a semilocal warm-up (144 atoms): 74 s on 16 vCPUs (Intel Xeon)."]}